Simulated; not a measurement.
{"formula": "SrNiPuO6", "space_group": "C2/c", "property": "refractive index and optical absorption", "method": {"name": "r²SCAN+U by independent particles, moved to HSE06's gap, without excitons, local fields, phonons or spin–orbit coupling", "program": "dft", "known_error": "We have no test on magnets, and in our tests on 54 other crystals with direct gaps over 1.2 eV, it missed the refractive index measured below the gap by 3% on average."}, "notes": ["Spin–orbit coupling, which is left out, splits a partly filled f shell, and may change the gap and this spectrum markedly.", "The onsets share the error of HSE06's gap. We have no test on such magnets, and in our tests on four magnetic dioxides of actinides HSE06 missed the measured gap by 0.3 eV on average.", "The remaining notes are on the crystal's structure and ground state.", "A partly filled 5f shell has several states in r²SCAN, and a calculation can end in one that is up to 0.1 eV per atom above the lowest, with another gap and another ranking of the magnetic orders. An order of the 5f electrons can distort a crystal far more here than it really does: in our tests it strained a cubic one by 3.5%.", "r²SCAN puts the filled 5f levels of plutonium too high and the empty ones too low, so the real gap may be much wider than r²SCAN's, as it was by 1.5 to 2 eV in our tests of three dioxides.", "With spin–orbit coupling a gap in r²SCAN+U is usually too narrow, so it needn't be nearer the real one than the gap without.", "r²SCAN+U can choose the wrong magnetic order, or give one to a crystal that really has none."], "caution": "Some of these results are doubtful; see the notes after them.", "values": {"refractive_index_at_long_wavelengths": 2.26, "electronic_permittivity": 5.11, "refractive_index_at_589_nm": 2.45, "refractive_index_at_589_nm_by_polarisation": {"at 11° from c": 2.21, "at 13° from a": 2.54, "along b": 2.59}, "birefringence_at_long_wavelengths": 0.299, "birefringence_at_589_nm": 0.383, "abbe_number": null, "onset_of_direct_absorption_at_1_per_μm_eV": 2.41, "onset_above_band_gap_eV": 0.01, "onset_of_direct_absorption_at_10_per_μm_eV": 3.07, "direct_absorption_at_589_nm_per_μm": 0, "efficiency_of_an_ideal_solar_cell_0.5_μm_thick_by_direct_absorption_percent": 14.0}, "structure": {"cell": {"a": 5.314, "b": 8.786, "c": 10.967, "beta": 92.01}, "sites": [["Sr", "4a", 0, 0, 0], ["Ni", "4e", 0, 0.3233, 0.25], ["Pu", "4e", 0, 0.6591, 0.25], ["O", "8f", 0.1279, 0.484, 0.351], ["O", "8f", 0.1698, 0.193, 0.855], ["O", "8f", 0.173, 0.1761, 0.3454]], "relaxed_in": "r²SCAN+U (U = 2.4 eV on Ni)", "starting_structure": "a calculated one from the Alexandria database"}, "ground_state": {"method": "r²SCAN+U", "program": "dft", "energy_above_hull_meV_per_atom": 97, "magnetic_order": "antiferromagnetic"}, "notes_on_the_results": {"notes": ["Every transition is moved up by 1.32 eV, which makes the least direct gap 2.41 eV, as in HSE06. That is also its band gap, to within 0.02 eV.", "The transition across r²SCAN+U's least direct gap is weak: its Kane energy 2|p|²/m is 0.02 eV, as a mean over polarisations. That is summed over the 2 transitions within about 0.03 eV of the lowest. The first transition at that point whose mean Kane energy is 1 eV or more lies 2.67 eV higher.", "The polarisations' onsets lie close together: their spread, from where one reaches 1 per μm to where all do, is 0.06 eV.", "Up to 9 eV, the mean ε₂, smoothed by 0.1 eV, has 5 peaks, of which the lowest in energy and the most prominent are 3.6 at 3.7 eV, 4.2 at 4.5 eV, 5.8 at 6.2 eV and 5.2 at 6.9 eV.", "The mean index rises by 0.1544 from 656 to 486 nm, for an Abbe number of 9.4, which doesn't count, since the crystal absorbs at or near those wavelengths.", "Sunlight (AM1.5G) offers 7.5 mA/cm² above the band gap of 2.40 eV, of which a film 500 nm thick on a mirror, with no reflection at its front, absorbs 7.2. With only the radiative loss of a perfect absorber with that gap, a film's efficiency would be 14.0%. That is as uncertain as the absorption near the edge.", "The shift exceeds the gap that it corrects, so the strength of the absorption near the edge is uncertain. Where that absorption is strong, the index is uncertain too, even at long wavelengths. In a magnet one shift for all transitions is crude, and those within an ion's own shell, which colour many such crystals, are missing. With Pu, spin–orbit coupling could lower the edge by anything from almost nothing to about 1.2 eV, and no value from this spectrum is corrected for that. If p, d or f levels of Pu form a band edge, spin–orbit coupling mixes them, which can brighten a weak or forbidden transition, though not one that parity forbids. r²SCAN+U misplaces the f levels of Pu, so the transitions from or to them are unreliable.", "The remaining notes are on the crystal's structure and ground state.", "The crystal's relaxation began in space group P-31c with 18 atoms in the primitive cell, and didn't keep that symmetry.", "The ground state's moments on plutonium are the spins alone, without the orbital moments that spin–orbit coupling brings. The real moments on plutonium, and their order, may be quite different, or they may vanish.", "Against the structure on which the magnetic orders were first compared, the lowest one's relaxation strains the crystal by up to 3.4% and shifts atoms by up to 0.14 Å.", "The ground state's band edges weren't searched for again with spin–orbit coupling, so its gap with that may be too wide."]}, "run_times": {"this_property": ["HSE06 single point with band energies, 2 runs (72 atoms, 4 k-points, bands at 1 k-point, spin-polarised): 26 to 35 min each on 32 vCPUs (Intel Xeon).", "PBEsol+U single point, 2 runs (72 atoms, 4 k-points, spin-polarised): 2.8 to 6.8 min each on 4 vCPUs (Intel Xeon).", "PBEsol+U search for the lowest filling of the orbitals (72 atoms, 4 k-points, spin-polarised, light settings): 9.7 min on 4 vCPUs (Intel Xeon).", "r²SCAN+U single point with independent-particle optics (72 atoms, 48 k-points, 392 empty bands, k·p interpolation between the k-points, spin-polarised): 1.9 h on 32 vCPUs (Intel Xeon).", "r²SCAN+U single point with independent-particle optics (72 atoms, 48 k-points, 1 k-point for the optics, 268 empty bands, spin-polarised): 6.6 min on 16 vCPUs (Intel Xeon).", "Together these used 97 vCPU-hours."]}}